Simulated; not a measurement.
{"formula": "C13H10BrF3N2O2", "space_group": "P-1", "property": "relaxed structure and formation energy", "method": {"name": "r²SCAN+rVV10", "program": "dft", "known_error": "On molecular and organic crystals with hydrogen in our tests, none with a Hubbard U, it put 14 formation energies 0.1 eV per atom below their measured enthalpies, and made volumes 5% too small, on average. Its competing phases and elements may have used any of our builds. Put on one zero, their energies agreed within 0.13 meV per atom in nine of ten, but about one magnetic run in fifty ended in another state."}, "notes": ["The hull is built from a list of measured and predicted phases of these elements, in the same method. Most of those were relaxed by a learned potential and then loosely by DFT, which in a few left the potential's cell as it was.", "The formation energy leaves out zero-point energy, which matters with so much hydrogen, and in our tests those of compounds rich in N–H bonds lay 0.06 to 0.19 eV per atom below their measured enthalpies.", "The cohesive energy is relative to free atoms, and not to free molecules.", "An organic compound can lie far above the hull and still keep, since its bonds change only over high barriers.", "The groups are judged by their atoms' distances, and leave out bonds to metals.", "A label such as C1 counts that element's sites, in the structure's order.", "The formation energy is relative to graphite, H₂ molecules, O₂ molecules, N₂ molecules, solid Br₂ and F₂ molecules.", "Our list of phases has no other structure of this formula, so none was compared.", "In a crystal of molecules, the gap in r²SCAN+rVV10 was typically 35 to 45% narrower than by G₀W₀ in our tests."], "caution": "Some of these results are doubtful; see the notes after them.", "values": {"formation_energy_eV_per_atom": -0.383, "energy_above_hull_meV_per_atom": 284, "cohesive_energy_eV_per_atom": 5.0, "band_gap_eV": 2.81, "gap_is_direct": false, "least_direct_gap_eV": 2.83, "density_g_per_cm3": 1.9, "volume_Å3_per_atom": 10.26, "magnetic_order": "none", "covalent_groups_of_non_metals_per_formula_unit": {"C13H10BrF3N2O2": 1}, "dimensions_of_bonding": 0, "is_polar": false, "nearest_neighbours_Å": {"H–N": 1.02, "C–H": 1.08, "C–O": 1.22, "C–F": 1.33, "C–N": 1.33, "C–C": 1.39, "C–Br": 1.89}, "neighbours": {"C1": "2 N at 1.33 and 1.35 Å and 1 C at 1.45 Å", "C2, C6, C10 and C12": "1 H at 1.08 Å and 2 C at 1.39 to 1.40 Å (C–C–C 118 to 121°)", "C3": "3 F (1 at 1.33, 1 at 1.35 and 1 at 1.36 Å) and 1 C at 1.50 Å", "C4": "3 C (2 at 1.40 and 1 at 1.45 Å)", "C5 and C9": "1 N at 1.35 to 1.37 Å and 2 C at 1.39 to 1.50 Å", "C7": "3 H at 1.09 Å and 1 C at 1.51 Å", "C8": "2 H at 1.09 Å (109° apart), 1 O at 1.45 Å and 1 C at 1.51 Å (O–C–C 107°)", "C11": "2 C at 1.39 Å (122° apart) and 1 Br at 1.89 Å", "C13": "2 O at 1.22 and 1.32 Å (125° apart) and 1 C at 1.46 Å", "H1, H2, H3, H4, H5, H7, H8, H9 and H10": "1 C at 1.08 to 1.09 Å", "H6": "1 N at 1.02 Å, facing 1 O at 1.91 Å (N–H···O 171°)", "O1": "1 C at 1.22 Å", "O2": "2 C at 1.32 and 1.45 Å (117° apart)", "N1": "2 C at 1.33 and 1.35 Å (106° apart)", "N2": "1 H at 1.02 Å and 2 C at 1.35 and 1.37 Å (C–N–C 108°)", "Br": "1 C at 1.89 Å", "F1, F2 and F3": "1 C at 1.33 to 1.36 Å"}, "lowest_mixture_of_other_formulas": [{"formula": "C", "share_of_atoms": 0.387}, {"formula": "NH4Br", "space_group": "P-43m", "share_of_atoms": 0.194, "formation_energy_eV_per_atom": -0.6, "structure_is_from": "the Materials Project"}, {"formula": "NH4(HF)3F", "space_group": "R3c", "share_of_atoms": 0.194, "formation_energy_eV_per_atom": -1.365, "structure_is_from": "the Materials Project"}, {"formula": "NH4HF2", "space_group": "Pmna", "share_of_atoms": 0.129, "formation_energy_eV_per_atom": -1.183, "structure_is_from": "the Materials Project"}, {"formula": "CO2", "space_group": "Pa-3", "share_of_atoms": 0.097, "formation_energy_eV_per_atom": -1.384, "structure_is_from": "the Materials Project"}], "energy_above_that_mixture_meV_per_atom": 284}, "structure": {"cell": {"a": 7.972, "b": 7.847, "c": 11.791, "alpha": 89.35, "beta": 75.73, "gamma": 63.63}, "sites": [["C", "2i", 0.006, 0.263, 0.4802], ["C", "2i", 0.0674, 0.8916, 0.3413], ["C", "2i", 0.0984, 0.465, 0.2162], ["C", "2i", 0.1295, 0.7666, 0.4242], ["C", "2i", 0.1181, 0.363, 0.3237], ["C", "2i", 0.2021, 0.9101, 0.2489], ["C", "2i", 0.2187, 0.7528, 0.9384], ["C", "2i", 0.2481, 0.8229, 0.8193], ["C", "2i", 0.2771, 0.2483, 0.3648], ["C", "2i", 0.3283, 0.6658, 0.4153], ["C", "2i", 0.399, 0.8042, 0.2403], ["C", "2i", 0.4647, 0.6838, 0.3238], ["C", "2i", 0.4868, 0.1815, 0.3271], ["H", "2i", 0.0861, 0.0264, 0.652], ["H", "2i", 0.0637, 0.8037, 0.9795], ["H", "2i", 0.155, 1.0062, 0.1841], ["H", "2i", 0.1772, 0.9791, 0.8241], ["H", "2i", 0.1983, 0.7654, 0.7577], ["H", "2i", 0.2814, 0.1004, 0.516], ["H", "2i", 0.2789, 0.8052, 0.9953], ["H", "2i", 0.2891, 0.5968, 0.9312], ["H", "2i", 0.3732, 0.5712, 0.4811], ["H", "2i", 0.3815, 0.3951, 0.6825], ["O", "2i", 0.4046, 0.9227, 0.6168], ["O", "2i", 0.4556, 0.7562, 0.7723], ["N", "2i", 0.0471, 0.6293, 0.6051], ["N", "2i", 0.2002, 0.1881, 0.4649], ["Br", "2i", 0.4201, 0.1776, 0.8915], ["F", "2i", 0.0654, 0.3674, 0.7581], ["F", "2i", 0.0802, 0.3608, 0.1328], ["F", "2i", 0.2453, 0.5025, 0.1661]], "relaxed_in": "r²SCAN+rVV10", "before_relaxation": {"source": "a measured one from the Crystallography Open Database", "space_group": "P-1", "cell": {"a": 8.06, "b": 8.06, "c": 12.276, "alpha": 85.35, "beta": 76.77, "gamma": 64.82}, "sites": [["C", "2i", 0.0133, 0.2615, 0.4698], ["C", "2i", 0.0592, 0.8832, 0.3491], ["C", "2i", 0.1172, 0.4419, 0.2032], ["C", "2i", 0.1196, 0.7654, 0.4345], ["C", "2i", 0.1253, 0.3521, 0.3141], ["C", "2i", 0.1868, 0.9036, 0.26], ["C", "2i", 0.2435, 0.7359, 0.9293], ["C", "2i", 0.2654, 0.8092, 0.8157], ["C", "2i", 0.2791, 0.2443, 0.3597], ["C", "2i", 0.3106, 0.6751, 0.4313], ["C", "2i", 0.3768, 0.8092, 0.256], ["C", "2i", 0.4386, 0.6959, 0.3417], ["C", "2i", 0.4813, 0.1826, 0.3268], ["H", "2i", 0.0687, 0.0511, 0.6478], ["H", "2i", 0.1128, 0.7687, 0.9607], ["H", "2i", 0.1453, 0.9812, 0.2022], ["H", "2i", 0.2009, 0.942, 0.8182], ["H", "2i", 0.2126, 0.762, 0.7689], ["H", "2i", 0.2625, 0.1205, 0.5077], ["H", "2i", 0.2928, 0.7863, 0.9754], ["H", "2i", 0.3106, 0.6047, 0.9259], ["H", "2i", 0.3525, 0.6002, 0.49], ["H", "2i", 0.4335, 0.3668, 0.6608], ["O", "2i", 0.4115, 0.9196, 0.6181], ["O", "2i", 0.4671, 0.7509, 0.7704], ["N", "2i", 0.0361, 0.6371, 0.6181], ["N", "2i", 0.2017, 0.1891, 0.4598], ["Br", "2i", 0.4509, 0.1665, 0.8701], ["F", "2i", 0.0478, 0.4399, 0.801], ["F", "2i", 0.167, 0.3203, 0.1222], ["F", "2i", 0.2302, 0.5217, 0.1717]]}}, "measured": ["Measured at 292 K: a = 8.060 Å, b = 8.060 Å, c = 12.276 Å, α = 85.35°, β = 76.77° and γ = 64.82° (Ma et al., The Journal of organic chemistry, 2017; COD 4033312). The relaxed volume is 9.4% smaller. In the measured cell, the relaxed fractional coordinates put the farthest atom 0.76 Å from its measured place. One C atom's 3 nearest F in the measured crystal lie at a mean of 1.30 Å, and in the relaxed one the same atoms lie at a mean of 1.35 Å. Either the calculation or the measurement may be at fault, since published coordinates are often much less sure than the cell."], "notes_on_the_results": {"notes": ["DFT reaches this structure both by itself and after a learned potential has taken the relaxation's first steps. No distortion of lower symmetry was looked for, except any that an order of spins or orbitals brings, so the crystal may be unstable against one.", "The crystal's relaxation moved far from the starting structure.", "Its volume ends 9% smaller than in the measured structure from which it began. The calculation leaves out thermal and zero-point expansion.", "The strongest bonds, judged by their lengths, form separate C₁₃H₁₀O₂N₂BrF₃ groups, and the shortest contact between those is H–O at 1.91 Å. Between atoms other than H it is O–N at 2.92 Å.", "No moments survive from a start with parallel spins.", "The band gap is indirect, from the zone-boundary point k = (0.5, 0.5, 0.5) to the zone-boundary point k = (0.5, 0.5, 0). At their nearest, the two edges' k-points lie 0.28 Å⁻¹ apart. The least direct gap lies at the zone-boundary point k = (0.5, 0.5, 0). Here k is in the reciprocal axes of the conventional cell."]}, "run_times": {"relaxation_and_ground_state": ["The learned potential PET-MAD, first guess at the structure, which DFT may not use (62 atoms): 48 s on 4 vCPUs (Intel Xeon).", "r²SCAN+rVV10 single point, 2 runs (62 atoms, 18 k-points, spin-polarised): 31 to 36 s each on 16 vCPUs (Intel Xeon).", "r²SCAN+rVV10 relaxation, 5 runs (62 atoms): from 13 s (18 k-points, 2 steps) to 2.5 min (18 k-points, 21 steps) on 16 vCPUs (Intel Xeon), summing to 4.8 min.", "r²SCAN+rVV10 single point with band energies, 2 runs (62 atoms, 18 k-points): 17 s (bands at 30 k-points) and 42 s (bands at 96 k-points) on 16 vCPUs (Intel Xeon).", "Together these used 1.9 vCPU-hours."]}}